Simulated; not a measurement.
{"formula": "Sr3As4", "space_group": "Fdd2", "property": "band gap", "method": {"name": "HSE06, without phonons or spin–orbit coupling, but for the values that name the coupling", "program": "dft", "known_error": "In our tests on 150 semiconductors to which it gave 1 to 4 eV, HSE06 missed the measured gap by 0.3 eV on average, and was up to about 1 eV too narrow in ionic ones."}, "notes": ["HSE06's band edges were sought on its k-mesh, at points where the ground state's bands lie at or near their edges, and where its own levels pointed to a narrower gap. So a place that symmetry doesn't fix is usually taken from those bands, and is only rough.", "Coordinates of k are in the reciprocal axes of the conventional cell."], "structure": {"cell": {"a": 14.843, "b": 17.858, "c": 5.976}, "sites": [["Sr", "8a", 0, 0, 0], ["Sr", "16b", 0.002, 0.1672, 0.4744], ["As", "16b", 0.0859, 0.3298, 0.4813], ["As", "16b", 0.0858, 0.4978, 0.0012]], "relaxed_in": "r²SCAN+rVV10", "starting_structure": "a measured one from the Crystallography Open Database"}, "values": {"band_gap_eV": 1.14, "gap_type": "indirect", "valence_top_at": "near k = (0, 0, 0.44)", "conduction_bottom_at": "Γ", "least_direct_gap_eV": 1.4, "least_direct_gap_at": "Γ", "band_gap_with_spin_orbit_eV": 1.12}, "ground_state": {"method": "r²SCAN+rVV10", "program": "dft", "energy_above_hull_meV_per_atom": 0, "band_gap_eV": 0.83, "magnetic_order": "none"}, "notes_on_the_results": {"notes": ["The gap with spin–orbit coupling is HSE06's, less the 0.02 eV that the coupling takes from the gap in r²SCAN on this structure."]}, "run_times": {"this_property": ["HSE06 single point with band energies (14 atoms, 45 k-points, bands at 3 k-points): 4.9 min on 16 vCPUs (AMD EPYC).", "r²SCAN single point, 2 runs (14 atoms): 12 s (24 k-points) and 35 s (160 k-points) on 4 vCPUs (AMD EPYC).", "r²SCAN single point with band energies (14 atoms, 81 k-points, bands at 89 k-points): 70 s on 16 vCPUs (AMD EPYC).", "r²SCAN single point with band energies (14 atoms, 81 k-points, bands at 18 k-points): 36 s on 4 vCPUs (AMD EPYC).", "r²SCAN+SOC single point with band energies (14 atoms, 45 k-points, with a search for the band edges): 13 min on 16 vCPUs (Intel Xeon).", "Together these used 5.3 vCPU-hours.", "Of these, the runs added for a study of the band edges with spin–orbit coupling used 4.0 vCPU-hours."]}}